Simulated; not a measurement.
{"molecule": "CH3F", "what": "How fluoromethane ionises, takes up an electron and breaks into ions, in the gas", "formula": "CH3F", "about": "Each species is calculated as one molecule in vacuum, in its lowest form found. Molecules are chosen to fill series, and some have never been made.", "series": ["The ions of MH3F, in the gas", "The ions of CFX3, in the gas", "The ions of CH3X, in the gas", "The ions of CHₙF, in the gas", "The ions of CH₄₋ₙFₙ, in the gas", "Ions by the loss of H from MH3F, in the gas", "Ions by the loss of X from CFX3, in the gas", "Ions by the loss of H from CH3X, in the gas", "Ions by the loss of H from CHₙF, in the gas", "Ions by the loss of H from CH₄₋ₙFₙ, in the gas", "Ions by the loss of F from MH3F, in the gas", "Ions by the loss of F from CFX3, in the gas", "Ions by the loss of X from CH3X, in the gas", "Ions by the loss of F from CHₙF, in the gas", "Ions by the loss of F from CH₄₋ₙFₙ, in the gas"], "method": {"program": "PySCF 2.15.1, with density fitting. Our own code converges most of its orbitals, by direct minimisation, moves the atoms, and does some of its sums in a faster order.", "structures": "Relaxed in ωB97X-D3(BJ) and def2-TZVP (def2-SVP on C and H past 12 atoms), with core potentials beyond Kr, and with diffuse s and p functions for an anion. Differences of its forces gave the harmonic vibrations. Hirshfeld's charges and spins rest on spherical, spin-restricted Hartree–Fock atoms in their ground configurations, with fractional fillings.", "search": "A neutral's shapes, conformers and spins were searched with the learned potential OrbMol-v2, and then with DFT. Each ion was relaxed in its likely spins, first in def2-SVP, from the neutral's structure, from forms that the potential proposed and, with up to 8 atoms, from stretched and bent ones. It's the lowest form that any start reached, even if its bonds changed. Other isomers weren't searched for, and may lie lower.", "energies": "Differences of single points on those structures, with all electrons and scalar relativity (X2C), in x2c-TZVPPall with diffuse s, p and d functions (on H, x2c-TZVPall with a diffuse s). Each electronic state is the lowest found in ωB97X-D3(BJ), and the other methods start from it. Open shells are unrestricted, and so is a singlet where that was found to lower it. The main method is ωB97M-V, whose VV10 term is added after convergence, and B2GP-PLYP is a double hybrid. Each species has the spin that is lowest in ωB97M-V, unless all three other functionals put another lower. PBE0, and r²SCAN more so, tend to spread a hole or an extra electron too widely, which makes such ions too stable. An anion counts only if it holds its electron, in ωB97M-V and at its own structure, since the energy of one that doesn't depends on the basis.", "CCSD(T)": "On BHandHLYP's determinant of the same state, in x2c-QZVPPall with diffuse s to f functions (on H, x2c-TZVPPall with diffuse s and p). The empty orbitals are cut to the natural ones with fillings over about 10⁻⁴, and MP2 adds the rest. The valence is correlated, with the outer core of groups 1 to 12 and the filled d shell of groups 13 and 14. It isn't extrapolated to a complete basis.", "shared_terms": "Every method's value includes the same spin–orbit shift, from two-component X2C with Boettger's screening, in a split-valence basis, with 30% exact and 70% non-collinear Slater exchange, whose spin part is scaled where a transition metal's spin would otherwise change. In tests that scaling itself lowered a state by up to 0.14 eV (2% of an ionisation energy), and which states had it isn't recorded. The shift can also miss much of a degenerate level's lowering, which matters most in small radicals of heavy metals. Adiabatic values and thresholds are for 0 K, with the same unscaled zero-point energies. Vertical ones have none. An affinity is positive where the anion lies below the neutral.", "neutrals_whose_search_was_refined_in_PBE0-D3(BJ)_in_dft": ["CH3F", "CH2F", "CH3"]}, "checks_against_measurements": ["On 58 measured vertical ionisation energies of main-group molecules (all closed-shell, and mostly halides, hydrides and organics), ωB97M-V is off by a mean of 0.14 eV (1.3%), which passes the limit of 3% that was set beforehand, as do its trends. Its mean signed error is -0.7%, and its largest is 0.64 eV. Its differences between related molecules are 8% off, and 123 of the 123 that are clearly not zero have the right sign. The other methods' mean errors are PBE0-D3(BJ) 2.6% on 58, r²SCAN-D4 3.9% on 58, B2GP-PLYP-D3(BJ) 1.5% on 58, CCSD(T) 0.8% on 57.", "On 34 measured adiabatic ionisation energies of main-group molecules (mostly small hydrides, halides and alkyls, and none of Ga, In, Sn or Zn), ωB97M-V is off by a mean of 0.16 eV (1.6%), which passes the limit of 3% that was set beforehand, as do its trends. Its mean signed error is -1.5%, and its largest is 0.49 eV. Its differences between related molecules are 6% off, and 62 of the 63 that are clearly not zero have the right sign. The other methods' mean errors are PBE0-D3(BJ) 2.0% on 52, r²SCAN-D4 2.6% on 52, B2GP-PLYP-D3(BJ) 1.4% on 52, CCSD(T) 0.7% on 52. Cases that ωB97M-V was probably fitted to don't count for it.", "On 16 measured thresholds of dissociative ionisation (of halomethanes, three hydrides and three carbonyls), ωB97M-V is off by a mean of 0.25 eV (2.1%), which passes the limit of 3% that was set beforehand, as do its trends. Its mean signed error is -2.1%, and its largest is 0.86 eV. Its differences between related molecules are 8% off, and 20 of the 21 that are clearly not zero have the right sign. The other methods' mean errors are PBE0-D3(BJ) 0.8% on 16, r²SCAN-D4 2.1% on 16, B2GP-PLYP-D3(BJ) 4.0% on 16, CCSD(T) 1.0% on 14.", "Vertical affinities and the other thresholds have no check of their own."], "check_of_the_search": "120 of these molecules, of up to 25 atoms, were drawn at random and calculated again from other starts, with twice the search. Of 63 main-group ones, 59 kept their ionisation energies and adiabatic affinity within 0.05 eV (about 0.5% of an ionisation energy), and in 1 a value changed by over 0.2 eV or only one search found the ion. Of 57 with a transition metal, 54 kept their ionisation energies and adiabatic affinity within 0.05 eV (about 0.5% of an ionisation energy), and in none a value changed by over 0.2 eV or only one search found the ion.", "check_in_a_second_code": "Psi4 1.11 repeated ωB97M-V's single points for 56 small molecules drawn at random, from its own first guess and with no search for the electronic state. Of 99 adiabatic ionisation energies and affinities, 88 agree within 0.02 eV (about 0.2% of an ionisation energy, or 1% of an affinity), and 9 differ by over 0.1 eV. In 8 of those Psi4's total energies are the higher, as they would be if it stopped in a higher state. The median difference is 0.3 meV. ", "ionisation": {"vertical_ionisation_energy": {"eV": {"ωB97M-V": 13.06, "PBE0-D3(BJ)": 12.97, "r²SCAN-D4": 12.81, "B2GP-PLYP-D3(BJ)": 13.33, "CCSD(T)": 13.37}, "agreement": "They agree on its sign, and span 0.56 eV (4% of ωB97M-V's).", "of_which_eV": {"spin–orbit": -0.01}}, "adiabatic_ionisation_energy": {"eV": {"ωB97M-V": 12.28, "PBE0-D3(BJ)": 12.16, "r²SCAN-D4": 12.07, "B2GP-PLYP-D3(BJ)": 12.37, "CCSD(T)": 12.51}, "agreement": "They agree on its sign, and span 0.44 eV (4% of ωB97M-V's).", "of_which_eV": {"zero-point": -0.17, "spin–orbit": 0.0}}, "the_ion's_relaxation_from_the_neutral's_structure_in_ωB97M-V_eV": -0.63, "the_orbital_that_is_emptied_in_ωB97M-V": {"percent_on": {"F 2p": 55, "H 1s": 23, "C 2p": 19}, "rms_radius_Å": 1.3, "without_that_electron_it_is_a": "doublet"}}, "attachment": {"notes": ["At the neutral's structure, CH3F⁻ isn't bound in these calculations, so no vertical affinity is given.", "No form of CH3F⁻ was found that holds its electron and lies less than 1 eV above CH3F, in ωB97X-D3(BJ) and without zero-point energy."]}, "breaking": {"a_threshold_is": "The least energy that an electron has to bring, for two parts at rest in their lowest forms. An ion can appear later than that, since no barrier or rate of breaking is calculated, and attachment happens only at the molecule's resonances, which aren't calculated either. A negative threshold means that the step gives out energy. To break a bond into neutrals or an ion pair, an electron usually has to excite the molecule first, which can take several eV more than the energy given. Only the breaks that are listed were calculated, and another, such as one within a ligand or the loss of H2 or HX, may need less.", "breaks": [{"parts": [{"species": "CH2F", "name": "fluoromethyl radical", "spins": {"CH2F": "doublet", "CH2F⁺": "singlet", "CH2F⁻": "singlet"}, "in_ωB97M-V_eV": {"adiabatic ionisation energy": 8.95, "adiabatic electron affinity": 0.22}}, {"species": "H", "name": "hydrogen atom", "spins": {"H": "doublet", "H⁺": "singlet", "H⁻": "singlet"}, "in_ωB97M-V_eV": {"adiabatic ionisation energy": 13.45, "adiabatic electron affinity": 0.76}}], "thresholds": [{"bond dissociation energy at 0 K": "CH3F → CH2F + H", "eV": {"ωB97M-V": 4.27, "PBE0-D3(BJ)": 4.12, "r²SCAN-D4": 4.06, "B2GP-PLYP-D3(BJ)": 4.2, "CCSD(T)": 4.29}, "agreement": "They agree on its sign, and span 0.23 eV (5% of ωB97M-V's).", "of_which_eV": {"zero-point": -0.4, "spin–orbit": 0.0}}, {"dissociative ionisation": "e⁻ + CH3F → CH2F⁺ + H + 2 e⁻", "eV": {"ωB97M-V": 13.22, "PBE0-D3(BJ)": 13.28, "r²SCAN-D4": 13.31, "B2GP-PLYP-D3(BJ)": 13.21, "CCSD(T)": 13.28}, "agreement": "They agree on its sign, and span 0.10 eV (1% of ωB97M-V's).", "of_which_eV": {"zero-point": -0.34, "spin–orbit": 0.0}, "dissociation_energy_of_CH3F⁺_into_these_in_ωB97M-V_eV": 0.94}, {"dissociative ionisation": "e⁻ + CH3F → CH2F + H⁺ + 2 e⁻", "eV": {"ωB97M-V": 17.72, "PBE0-D3(BJ)": 17.76, "r²SCAN-D4": 17.67, "B2GP-PLYP-D3(BJ)": 17.77, "CCSD(T)": 17.89}, "agreement": "They agree on its sign, and span 0.22 eV (1% of ωB97M-V's).", "of_which_eV": {"zero-point": -0.4, "spin–orbit": 0.0}, "dissociation_energy_of_CH3F⁺_into_these_in_ωB97M-V_eV": 5.44}, {"dissociative attachment": "e⁻ + CH3F → CH2F⁻ + H", "eV": {"ωB97M-V": 4.05, "PBE0-D3(BJ)": 4.11, "r²SCAN-D4": 4.07, "B2GP-PLYP-D3(BJ)": 4.1, "CCSD(T)": 4.1}, "agreement": "They agree on its sign, and span 0.06 eV (1% of ωB97M-V's).", "of_which_eV": {"zero-point": -0.44, "spin–orbit": 0.0}}, {"dissociative attachment": "e⁻ + CH3F → CH2F + H⁻", "eV": {"ωB97M-V": 3.51, "PBE0-D3(BJ)": 3.54, "r²SCAN-D4": 3.38, "B2GP-PLYP-D3(BJ)": 3.69, "CCSD(T)": 3.57}, "agreement": "They agree on its sign, and span 0.31 eV (9% of ωB97M-V's).", "of_which_eV": {"zero-point": -0.4, "spin–orbit": 0.0}}, {"ion pair": "e⁻ + CH3F → CH2F⁺ + H⁻ + e⁻", "eV": {"ωB97M-V": 12.45, "PBE0-D3(BJ)": 12.7, "r²SCAN-D4": 12.64, "B2GP-PLYP-D3(BJ)": 12.71, "CCSD(T)": 12.56}, "agreement": "They agree on its sign, and span 0.26 eV (2% of ωB97M-V's).", "of_which_eV": {"zero-point": -0.34, "spin–orbit": 0.0}}]}, {"parts": [{"species": "CH3", "name": "methyl radical", "spins": {"CH3": "doublet", "CH3⁺": "singlet", "CH3⁻": "singlet"}, "in_ωB97M-V_eV": {"adiabatic ionisation energy": 9.74, "adiabatic electron affinity": 0.05}}, {"species": "F", "name": "fluorine atom", "spins": {"F": "doublet", "F⁺": "triplet", "F⁻": "singlet"}, "in_ωB97M-V_eV": {"adiabatic ionisation energy": 17.43, "adiabatic electron affinity": 3.34}}], "thresholds": [{"bond dissociation energy at 0 K": "CH3F → CH3 + F", "eV": {"ωB97M-V": 4.72, "PBE0-D3(BJ)": 4.61, "r²SCAN-D4": 4.52, "B2GP-PLYP-D3(BJ)": 4.62, "CCSD(T)": 4.67}, "agreement": "They agree on its sign, and span 0.20 eV (4% of ωB97M-V's).", "of_which_eV": {"zero-point": -0.26, "spin–orbit": 0.0}}, {"dissociative ionisation": "e⁻ + CH3F → CH3⁺ + F + 2 e⁻", "eV": {"ωB97M-V": 14.46, "PBE0-D3(BJ)": 14.6, "r²SCAN-D4": 14.67, "B2GP-PLYP-D3(BJ)": 14.39, "CCSD(T)": 14.48}, "agreement": "They agree on its sign, and span 0.28 eV (2% of ωB97M-V's).", "of_which_eV": {"zero-point": -0.22, "spin–orbit": 0.0}, "dissociation_energy_of_CH3F⁺_into_these_in_ωB97M-V_eV": 2.18}, {"dissociative ionisation": "e⁻ + CH3F → CH3 + F⁺ + 2 e⁻", "eV": {"ωB97M-V": 22.15, "PBE0-D3(BJ)": 22.04, "r²SCAN-D4": 22.04, "B2GP-PLYP-D3(BJ)": 21.98, "CCSD(T)": 21.99}, "agreement": "They agree on its sign, and span 0.17 eV (1% of ωB97M-V's).", "of_which_eV": {"zero-point": -0.26, "spin–orbit": 0.0}, "dissociation_energy_of_CH3F⁺_into_these_in_ωB97M-V_eV": 9.88}, {"dissociative attachment": "e⁻ + CH3F → CH3⁻ + F", "eV": {"ωB97M-V": 4.67, "PBE0-D3(BJ)": 4.69, "r²SCAN-D4": 4.65, "B2GP-PLYP-D3(BJ)": 4.66, "CCSD(T)": 4.62}, "agreement": "They agree on its sign, and span 0.07 eV (1% of ωB97M-V's).", "of_which_eV": {"zero-point": -0.29, "spin–orbit": 0.0}}, {"dissociative attachment": "e⁻ + CH3F → CH3 + F⁻", "eV": {"ωB97M-V": 1.39, "PBE0-D3(BJ)": 1.39, "r²SCAN-D4": 1.23, "B2GP-PLYP-D3(BJ)": 1.26, "CCSD(T)": 1.33}, "agreement": "They agree on its sign, and span 0.16 eV (12% of ωB97M-V's).", "of_which_eV": {"zero-point": -0.26, "spin–orbit": 0.0}}, {"ion pair": "e⁻ + CH3F → CH3⁺ + F⁻ + e⁻", "eV": {"ωB97M-V": 11.13, "PBE0-D3(BJ)": 11.38, "r²SCAN-D4": 11.39, "B2GP-PLYP-D3(BJ)": 11.04, "CCSD(T)": 11.13}, "agreement": "They agree on its sign, and span 0.35 eV (3% of ωB97M-V's).", "of_which_eV": {"zero-point": -0.22, "spin–orbit": 0.0}}]}], "notes": ["In ωB97M-V the lowest dissociative ionisation here is e⁻ + CH3F → CH2F⁺ + H + 2 e⁻, at 13.22 eV. It's the lowest in the other methods too.", "In ωB97M-V the lowest dissociative attachment here is e⁻ + CH3F → CH3 + F⁻, at 1.39 eV. It's the lowest in the other methods too."]}, "structures": [{"species": "CH3F", "spin": "singlet", "in_ωB97X-D3(BJ)": {"parts": [{"part": "C", "count": 1, "Hirshfeld_charge_e": -0.01}, {"part": "H", "count": 3, "distances_Å": {"C–H": 1.093}, "Hirshfeld_charge_e": 0.05}, {"part": "F", "count": 1, "distances_Å": {"C–F": 1.386}, "Hirshfeld_charge_e": -0.14}], "angles_degrees": {"F–C–H": [109], "H–C–H": [110]}, "zero_point_energy_eV": 1.075, "harmonic_wavenumbers_cm⁻¹": "1085 1202 1204 1495 1500 1501 3057 3144 3145", "atoms_Å": "C 0.000 0.000 0.000; H 0.796 -0.596 -0.453; H 0.309 1.045 0.075; H -0.246 -0.391 0.990; F -1.128 -0.076 -0.803"}}, {"species": "CH3F⁺", "spin": "doublet", "⟨S²⟩_in_ωB97M-V": 0.75, "starts_relaxed": {"by the learned potential": 22, "by DFT": 9}, "in_ωB97X-D3(BJ)": {"parts": [{"part": "C", "count": 1, "Hirshfeld_charge_e": 0.24, "Hirshfeld_spin": 0.36}, {"part": "H", "count": 2, "distances_Å": {"C–H": 1.173}, "Hirshfeld_charge_e": 0.23, "Hirshfeld_spin": 0.18}, {"part": "H", "count": 1, "distances_Å": {"C–H": 1.089}, "Hirshfeld_charge_e": 0.15, "Hirshfeld_spin": 0.01}, {"part": "F", "count": 1, "distances_Å": {"C–F": 1.283}, "Hirshfeld_charge_e": 0.14, "Hirshfeld_spin": 0.27}], "angles_degrees": {"F–C–H": [110, 117], "H–C–H": [75, 118]}, "zero_point_energy_eV": 0.909, "harmonic_wavenumbers_cm⁻¹": "803 985 995 1065 1338 1473 2223 2564 3210", "atoms_Å": "C 0.000 0.000 0.000; H 0.776 -0.859 -0.184; H 0.369 1.021 0.089; H -0.040 -0.665 0.965; F -1.050 -0.187 -0.714"}}], "run_times": ["ωB97X-D3(BJ) relaxations of a neutral species, with its vibrations, and its single points in four functionals and with spin–orbit coupling, and its ions at that structure, its Hartree–Fock orbitals and its dipole in small fields, in PySCF, 5 runs (1 to 5 atoms): 6 to 51 s each on 4 vCPUs (AMD EPYC).", "CCSD(T) in a quadruple-zeta basis, in PySCF, 14 runs (1 to 5 atoms): 4 to 22 s each on 4 vCPUs (AMD EPYC).", "search over the ions' shapes, conformers and spins, with the learned potential OrbMol-v2, 3 runs (4 to 5 atoms): 16 to 24 s each on 4 vCPUs (AMD EPYC).", "ωB97X-D3(BJ) relaxations of a cation, with its vibrations, and its single points in four functionals and with spin–orbit coupling, in PySCF, 5 runs (1 to 5 atoms): 4 to 75 s each on 4 vCPUs (AMD EPYC).", "ωB97X-D3(BJ) relaxations of an anion, in PySCF (5 atoms): 80 s on 4 vCPUs (AMD EPYC).", "ωB97X-D3(BJ) relaxations of an anion, with its vibrations, and its single points in four functionals and with spin–orbit coupling, in PySCF, 4 runs (1 to 4 atoms): 4 to 52 s each on 4 vCPUs (AMD EPYC)."]}